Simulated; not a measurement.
{"material": "amorphous BaCaO₂ on GaN", "family": "amorphous insulators on GaN and silicon carbide", "design": {"channel": "GaN", "host": "Ca", "guest": "Ba", "share": 0.5, "nitrogen": 0}, "what": "one cell of amorphous BaCaO₂", "formula": "Ba25Ca25O50", "method": "Quenched from the melt with the learned potential PET-MAD, which also gave the vibrations, and relaxed with its cell in r²SCAN (our DFT code). The gap with vibrations is from one snapshot, so its difference from the gap at rest is noisy. A gap is at Γ. It passes over one filled level for every 20 anions, and up to as many empty ones that are spread over fewer than ten atoms. Our DFT code is version 0.2.0, and VASP is version 6.6.1, in our patched build r10. PET-MAD gives forces in two ways, as the gradient of its energy and by a quicker direct prediction, which needn't agree with it. This cell was quenched with the gradient, and the glasses in the method's own check against measurements with the direct forces. The optical permittivity is from r²SCAN in VASP.", "check_against_measurements": {"summary": "Barriers for holes were compared with 18 photoemission values from three groups, mostly of simple oxides on GaN. A change of insulator within one group's values was 0.63 eV off, against 1.03 eV for predicting no change, but among the metal oxides alone it was hardly better than predicting no change. Barriers for electrons failed the same check (1.6 eV off, no better than no change), and oxynitrides, the interface's own dipole and the other properties are unchecked.", "properties": {"barrier for holes": {"bar": "missed, with an error in a change of 0.63 eV, where 0.5 was allowed and predicting no change gives 1.03", "least_change_taken_as_resolved": "0.65 eV"}}, "failed": {"barrier for electrons": "an error in a change of 1.63 eV, against a bar of 0.50 and 1.60 for predicting no change"}}, "known_limit": "Against 12 measured cases on GaN and SiC, ten of this method's conduction edges were within about 0.8 eV, as often high as low. MgO's was about 3 eV too low, and that of an oxide of Al and Ti 1.5 eV too high. So a change in the barrier for electrons between insulators was no better than predicting none.", "caveats": ["By our own rule, a cell is partly crystallised if its cations' strongest Bragg peak is over half a perfect crystal's. Glassy ones have 0.15 to 0.4 of it, and some lie between.", "The hybrid's gaps of these glasses can miss those of real films by about 2 eV either way. Silica's is 9.9 eV against a measured 8.9 (Afanas'ev and Stesmans, 2000), and MgO's barriers on GaN are 2.3 eV for holes and 0.1 for electrons, against a measured 1.2 and 2.8 (Supardan and colleagues, 2019)."], "quench_ps": 13.8, "partly_crystallised": false, "density_g_cm3": 4.31, "optical_permittivity_zz": 3.523, "gap_ev": {"r2scan": 2.863, "hse06": 3.758, "dielectric_dependent_pbe0": 4.758, "dielectric_dependent_pbe0_with_vibrations": 4.497}, "cations": {"Ba": {"anions_around": 5.04, "median_bond_angstrom": 2.678}, "Ca": {"anions_around": 4.6, "median_bond_angstrom": 2.288}}, "largest_force_left_ev_angstrom": 0.029, "structure_from_learned_potential": {"lattice_angstrom": [[12.657, 0.0, 0.0], [0.0, 12.657, 0.0], [0.0, 0.0, 12.657]], "sites_fractional": [["Ba", 0.3887, 0.9296, 0.1778], ["O", 0.8704, 0.7571, 0.1897], ["O", 0.5099, 0.0008, 0.716], ["Ca", 0.4761, 0.5571, 0.5057], ["Ba", 0.7225, 0.352, 0.6871], ["Ba", 0.236, 0.4969, 0.0065], ["Ca", 0.5133, 0.3418, 0.9099], ["Ba", 0.9703, 0.5126, 0.5473], ["O", 0.4121, 0.6721, 0.3838], ["O", 0.3904, 0.4738, 0.8701], ["O", 0.7029, 0.5345, 0.2322], ["Ba", 0.4801, 0.8031, 0.682], ["O", 0.3131, 0.1185, 0.2018], ["Ca", 0.8476, 0.163, 0.205], ["O", 0.3892, 0.5746, 0.1287], ["Ca", 0.7721, 0.1458, 0.8795], ["Ba", 0.7599, 0.6431, 0.0608], ["O", 0.4112, 0.9793, 0.9903], ["Ba", 0.2642, 0.8191, 0.929], ["Ca", 0.543, 0.8702, 0.9403], ["O", 0.9146, 0.193, 0.7926], ["O", 0.3746, 0.6331, 0.6284], ["Ca", 0.9907, 0.346, 0.7381], ["O", 0.8624, 0.6894, 0.8954], ["Ca", 0.0161, 0.4478, 0.2105], ["Ba", 0.5383, 0.6531, 0.2385], ["Ca", 0.645, 0.1229, 0.0934], ["O", 0.9294, 0.9004, 0.7107], ["Ba", 0.8024, 0.9006, 0.0392], ["Ba", 0.7824, 0.8032, 0.6101], ["Ba", 0.0602, 0.7248, 0.1189], ["O", 0.5584, 0.453, 0.6313], ["Ca", 0.5422, 0.01, 0.5406], ["Ca", 0.1383, 0.2564, 0.5561], ["Ba", 0.3084, 0.0448, 0.7028], ["Ba", 0.0527, 0.0525, 0.8298], ["O", 0.4676, 0.4204, 0.3894], ["Ba", 0.4669, 0.2689, 0.2442], ["O", 0.1705, 0.8848, 0.7681], ["O", 0.8156, 0.2027, 0.0352], ["Ba", 0.2859, 0.5226, 0.2993], ["O", 0.6376, 0.2429, 0.8261], ["Ca", 0.9584, 0.278, 0.3842], ["O", 0.6277, 0.5106, 0.9171], ["O", 0.8798, 0.4873, 0.7441], ["Ca", 0.3338, 0.1436, 0.0145], ["Ba", 0.0882, 0.0048, 0.1334], ["Ca", 0.8532, 0.6086, 0.3013], ["O", 0.5874, 0.7552, 0.0623], ["O", 0.1137, 0.6594, 0.9197], ["Ca", 0.9764, 0.5376, 0.903], ["Ca", 0.7461, 0.5953, 0.8014], ["Ca", 0.4967, 0.5645, 0.7526], ["O", 0.0845, 0.3876, 0.888], ["O", 0.5082, 0.2317, 0.051], ["Ba", 0.7369, 0.3836, 0.0767], ["Ba", 0.2831, 0.7763, 0.4753], ["O", 0.7469, 0.0127, 0.1966], ["O", 0.9177, 0.4806, 0.063], ["O", 0.1406, 0.1527, 0.0187], ["Ca", 0.9949, 0.797, 0.8471], ["O", 0.3065, 0.211, 0.5908], ["Ca", 0.0024, 0.2767, 0.0067], ["Ca", 0.0344, 0.7272, 0.4121], ["O", 0.0914, 0.0735, 0.6002], ["O", 0.7033, 0.9576, 0.4931], ["Ba", 0.4877, 0.2832, 0.5494], ["O", 0.1019, 0.7015, 0.5723], ["Ba", 0.271, 0.3414, 0.7719], ["Ba", 0.6968, 0.397, 0.3812], ["O", 0.6944, 0.229, 0.5244], ["Ba", 0.1979, 0.6077, 0.7133], ["O", 0.9547, 0.2946, 0.5619], ["Ba", 0.8273, 0.897, 0.3411], ["O", 0.5046, 0.1261, 0.4005], ["O", 0.4396, 0.737, 0.8654], ["O", 0.9976, 0.9169, 0.9824], ["Ca", 0.0503, 0.0576, 0.4298], ["O", 0.3764, 0.9369, 0.5296], ["O", 0.8627, 0.704, 0.4481], ["Ca", 0.1674, 0.2359, 0.2066], ["O", 0.6617, 0.0142, 0.9478], ["O", 0.9917, 0.2654, 0.1935], ["O", 0.0735, 0.6095, 0.2832], ["O", 0.0836, 0.8924, 0.4121], ["Ca", 0.0773, 0.8864, 0.616], ["O", 0.639, 0.688, 0.6992], ["O", 0.3774, 0.1996, 0.8511], ["Ba", 0.3082, 0.0898, 0.4159], ["O", 0.2173, 0.8632, 0.1289], ["O", 0.1324, 0.4214, 0.6401], ["Ba", 0.8612, 0.1158, 0.6024], ["O", 0.1317, 0.2097, 0.3833], ["O", 0.1911, 0.4023, 0.1744], ["O", 0.9011, 0.4438, 0.3598], ["Ca", 0.6871, 0.1187, 0.3839], ["O", 0.6877, 0.2469, 0.2447], ["Ca", 0.4867, 0.6125, 0.983], ["Ca", 0.5269, 0.1022, 0.8555], ["O", 0.8875, 0.1076, 0.3778]]}, "structure_after_r2scan": {"lattice_angstrom": [[12.341, -0.109, 0.166], [-0.109, 12.59, 0.428], [0.166, 0.428, 12.998]], "sites_fractional": [["Ba", 0.407, 0.9105, 0.192], ["O", 0.8667, 0.7809, 0.2029], ["O", 0.5176, 0.0024, 0.7585], ["Ca", 0.4902, 0.5951, 0.4533], ["Ba", 0.7189, 0.324, 0.6434], ["Ba", 0.2542, 0.4847, 0.9909], ["Ca", 0.5392, 0.3745, 0.9264], ["Ba", 0.972, 0.4977, 0.5416], ["O", 0.4298, 0.7256, 0.3371], ["O", 0.4119, 0.4695, 0.8386], ["O", 0.7199, 0.5536, 0.2301], ["Ba", 0.5098, 0.8041, 0.6825], ["O", 0.2771, 0.0745, 0.214], ["Ca", 0.8363, 0.1519, 0.2161], ["O", 0.4086, 0.5698, 0.0752], ["Ca", 0.7599, 0.1717, 0.8904], ["Ba", 0.7832, 0.663, 0.0426], ["O", 0.4016, 0.9739, 0.0118], ["Ba", 0.2698, 0.8126, 0.9416], ["Ca", 0.5406, 0.9027, 0.9255], ["O", 0.9128, 0.1616, 0.8008], ["O", 0.3974, 0.6434, 0.5951], ["Ca", 0.9825, 0.3264, 0.7439], ["O", 0.8795, 0.6556, 0.8691], ["Ca", 0.0339, 0.449, 0.2296], ["Ba", 0.5481, 0.647, 0.1915], ["Ca", 0.6206, 0.1464, 0.1027], ["O", 0.9325, 0.8771, 0.7041], ["Ba", 0.7839, 0.9259, 0.0708], ["Ba", 0.8013, 0.75, 0.6391], ["Ba", 0.0435, 0.713, 0.1063], ["O", 0.5837, 0.4646, 0.5558], ["Ca", 0.5742, 0.0335, 0.5937], ["Ca", 0.1265, 0.2432, 0.5588], ["Ba", 0.3107, 0.0347, 0.7042], ["Ba", 0.0692, 0.049, 0.8788], ["O", 0.4665, 0.4785, 0.3382], ["Ba", 0.422, 0.3467, 0.2039], ["O", 0.164, 0.89, 0.7853], ["O", 0.8131, 0.2025, 0.0461], ["Ba", 0.2787, 0.6076, 0.2476], ["O", 0.6238, 0.271, 0.8186], ["Ca", 0.935, 0.2648, 0.3934], ["O", 0.6619, 0.5017, 0.9691], ["O", 0.8654, 0.4563, 0.7199], ["Ca", 0.3123, 0.1268, 0.0332], ["Ba", 0.114, 0.9554, 0.1809], ["Ca", 0.8668, 0.6238, 0.3063], ["O", 0.6197, 0.7765, 0.0316], ["O", 0.1364, 0.6428, 0.9035], ["Ca", 0.9993, 0.5267, 0.9085], ["Ca", 0.7541, 0.5446, 0.8175], ["Ca", 0.504, 0.5337, 0.6934], ["O", 0.0741, 0.364, 0.8917], ["O", 0.4763, 0.2387, 0.0358], ["Ba", 0.7821, 0.3994, 0.1125], ["Ba", 0.3113, 0.8045, 0.4711], ["O", 0.6855, 0.0244, 0.226], ["O", 0.9601, 0.5186, 0.0813], ["O", 0.1184, 0.1343, 0.0573], ["Ca", 0.0031, 0.7903, 0.8471], ["O", 0.2999, 0.2189, 0.6049], ["Ca", 0.9988, 0.2595, 0.0249], ["Ca", 0.0495, 0.7422, 0.4142], ["O", 0.0851, 0.059, 0.589], ["O", 0.6993, 0.9106, 0.5618], ["Ba", 0.4502, 0.3134, 0.5026], ["O", 0.1278, 0.7162, 0.5675], ["Ba", 0.2691, 0.3233, 0.7738], ["Ba", 0.6832, 0.4137, 0.3725], ["O", 0.6307, 0.1941, 0.5212], ["Ba", 0.2127, 0.6008, 0.6991], ["O", 0.9363, 0.2772, 0.5668], ["Ba", 0.7768, 0.8934, 0.3726], ["O", 0.4613, 0.2052, 0.3455], ["O", 0.4389, 0.7692, 0.8574], ["O", 0.9907, 0.8856, 0.9902], ["Ca", 0.0465, 0.046, 0.4265], ["O", 0.4138, 0.9609, 0.5369], ["O", 0.8733, 0.7103, 0.4546], ["Ca", 0.1517, 0.226, 0.2155], ["O", 0.6459, 0.0486, 0.9651], ["O", 0.975, 0.2765, 0.2031], ["O", 0.0676, 0.6178, 0.2938], ["O", 0.131, 0.9024, 0.3868], ["Ca", 0.0928, 0.8826, 0.6321], ["O", 0.6235, 0.6426, 0.7519], ["O", 0.3116, 0.1508, 0.8585], ["Ba", 0.3075, 0.0911, 0.4099], ["O", 0.2354, 0.7976, 0.1509], ["O", 0.1278, 0.4086, 0.6452], ["Ba", 0.8741, 0.066, 0.6351], ["O", 0.1185, 0.209, 0.3888], ["O", 0.2116, 0.3979, 0.1796], ["O", 0.8971, 0.4401, 0.3663], ["Ca", 0.6242, 0.1391, 0.3581], ["O", 0.697, 0.2619, 0.2472], ["Ca", 0.5189, 0.6303, 0.9291], ["Ca", 0.5015, 0.1305, 0.8724], ["O", 0.88, 0.0807, 0.3764]]}, "run_times": ["r²SCAN and HSE06 on the channel's crystal in our DFT code (4 atoms): 11 s on 16 vCPUs (Intel Xeon).", "melt and quench of the insulator on the channel with PET-MAD, 10 runs (281 atoms): 590 to 2,289 s each on 16 vCPUs (AMD EPYC, Intel Xeon).", "r²SCAN relaxation of the stack in our DFT code, 10 runs (371 atoms): 544 to 1,800 s each on 16 vCPUs (AMD EPYC, Intel Xeon).", "melt, quench and vibrations of the glass with PET-MAD, on its energy's gradient, 6 runs (100 atoms): 3,034 to 3,297 s each on 4 vCPUs (AMD EPYC).", "r²SCAN relaxation of the glass in our DFT code, 6 runs (100 atoms): 319 to 1,118 s each on 16 vCPUs (AMD EPYC, Intel Xeon).", "levels of the glass in our DFT code, once with HSE06 and twice with dielectric-dependent PBE0, 6 runs (100 atoms): 306 to 804 s each on 16 vCPUs (AMD EPYC, Intel Xeon)."]}